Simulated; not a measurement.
{"property": "capture of carriers at a defect's level", "host": "Hf₀.₅Zr₀.₅O₂ in hafnia's polar orthorhombic form, with Hf and Zr in alternate (001) planes", "formula": "HfZrO4", "space_group": "Pc", "defect": "F on a site of O next to a vacancy of Zr", "symbol": "F_O–v_Zr", "level": "(-1/-2)", "lies_on": "site 2 of O's 4 kinds (2 Hf and 1 Zr at a mean 2.11 Å in the crystal)", "method": "Every value is calculated by DFT, and not measured, in our plane-wave PAW DFT code. Each is under its method's name: the screened hybrid HSE06; DD-r²SCAN, which is r²SCAN with a share of 1/ε∞ = 0.205 of unscreened exact exchange; the middle-range hybrid HISS; or plain r²SCAN, whose gap is too narrow. The cell has 144 sites, on r²SCAN's lattice, with one mean-value k-point and smooth cutoffs centred on 510 eV (HSE06 and HISS) and 570 eV (DD-r²SCAN and r²SCAN). Each charge's start came from a search of many sites, shapes and spins in r²SCAN and HSE06, on an earlier build. HSE06 relaxed those starts. To find two states that a downhill path joins, one charge's structure is then given the other charge and relaxed. Each method relaxed both states at those spins, and followed each along the line through the minima, with closed shells kept unpolarised. Lower electronic states were searched for at both minima's structures, and not at the other points. The points take a looser SCF tolerance than the default, which moved a test's energy by under 0.2 meV. Where the carrier leaves its orbital on the defect, the difference of the two curves is extended as a straight line. Levels have Kumagai and Oba's correction (Phys. Rev. B 89, 195205), and count from that method's own band edges. The ions beyond the cell are added, as a second vibration that a point charge displaces, to the relaxation energies, Huang–Rhys factors, light, barriers and cross-sections. Cross-sections follow Alkauskas, Yan and Van de Walle (Phys. Rev. B 90, 075202), on each method's anharmonic curves. All take HSE06's electron–phonon coupling with the bands within 26 meV of the edge, uncorrected for the cell's charge, and a point charge's Sommerfeld factor at HSE06's harmonic mean mass. That analysis is by our own code. There is no spin–orbit coupling, dispersion term, vibrational entropy or narrowing of the gap by vibrations.", "lab_check": {"result": "This kind missed most of the marks that were set before it was compared with measurements. Only its levels passed. The figures are HSE06's, mostly for Si, Ge and GaN, and no gate oxide or silicon nitride was checked.", "levels": "Passed in HSE06 and DD-r²SCAN, and missed in the other two. 55 of 57 were found, and missed by 0.13 eV on average (10% of the gap), and by up to 0.67. DD-r²SCAN's missed by 0.13, HISS's by 0.18 and r²SCAN's by 0.28. Differences within a host missed by 0.14 eV, which is 90% of their mean size, though those over 0.2 eV had the right sign in 93% of pairs. The only three in oxides (Ga₂O₃ and ZnO) were all about 0.4 eV too shallow (34 to 71% of their depth). HSE06's gaps of GaN and AlN are 8% too narrow, and the other hybrids' 5 to 16% too wide. Oxides' gaps may be further off.", "relaxation_energies": "Missed. 20 were too large by 0.17 eV on average (53% of the measured mean), as an offset and not a factor, and the other hybrids' were larger still. In GaN about 0.07 eV of that comes from how the measured ones are defined. Changes within a host were good to 28%, and those over 0.1 eV had the right sign in 96% of pairs. Ten phonon energies were 37% too low, largely as they leave out the ions beyond the cell.", "light": "Missed. All 16 energies were too low, by 0.45 eV on average (17%; DD-r²SCAN's missed by 12% and HISS's by 11%) and by up to 1.3 in ZnO, though changes over 0.2 eV within a host all had the right sign. Ten widths in GaN were within 11% on average, but their order was unreliable.", "cross_sections": "Missed badly. 30 of 44 got a value. The 16 that release under three times their relaxation energy were off by a median factor of 10, and by up to 10⁵. The other 14 were off by a median factor of about 6,000, and by up to 10¹⁰ or more, nearly all too low, as were all 7 at attractive centres.", "barriers": "Missed. The cross-sections' own had a value for only 11, which missed by 0.02 eV on average, or as much as their size. Of the 16 classical barriers on the curves, 8 were under 0.1 eV, and the rest were 0.12 to 2.3 eV. So a high barrier or a small cross-section here doesn't show that the real capture is slow."}, "known_error": "A random sample, of 69 levels of 25 defects, was repeated in HSE06 in a cell about twice as large, at one k-point. In gaps over 2 eV the levels moved by 0.3% of the gap on average, the relaxation energies by 1.5% of their mean and the barriers by 5% of theirs. In narrower gaps those were 1.3%, 7% and 27%, the last mostly in a few cases. Cross-sections typically moved under twofold, but at worst by over 10⁵ (in Ge). By the later, fuller set of those repeats, about one in nine distances between the minima, and one in seven Huang–Rhys factors, moved by 10% or more. Searching 26 crossings in all coordinates changed their barriers by about 20% of their mean, and lowered 5 by over 0.1 eV. In a small cell, VASP's HSE06 repeated 172 sums of the two relaxation energies to 0.3% of their mean in the wider gaps, and to 0.5% in the narrower. In one more it ended in another electronic state, and was 55% higher. A barrier that rests on an extended curve is rough. Searching 61 defects again, with three times the random moves, found a lower state at 7 of their 183 stable charges (4%).", "definitions": "Q is the mass-weighted distance along the straight line from the higher charge's minimum (x = 0) to the lower's (x = 1). A charge's relaxation energy is its energy at the other's structure above its own minimum. Its phonon energy is from the cell's curvature along Q about that minimum, and its Huang–Rhys factor counts the phonons in its relaxation. A barrier on the curves is the least classical energy at which the two states meet, with the carrier at its band's edge. Tunnelling or a crossing off the line can make a real activation energy far lower, and a repulsive centre's field adds to it. Marcus's is (released − λ)²/4λ, for the mean relaxation energy λ, where the two are within twofold. A capture is inverted if it releases more than the final charge's relaxation energy. Light's energies are vertical ones, between the level and that band's edge. They're given where they lie in the gap and both charges keep the carrier on the defect, and don't show that it glows. A width is at half height, for a Gaussian. It takes one vibration along the line for all those in the cell, and so is narrower than they would give wherever soft and stiff ones both take part. A cross-section is for direct capture by many phonons alone, into one final structure, and is the coefficient over √(3kT/m), with the density-of-states mass. It leaves out capture through excited or hydrogen-like states, other vibrations, Auger capture and light, so a real one can be far larger. The carrier is taken to be in its band, though many oxides trap holes by themselves. A host's atom between the sites, with an empty site beside it, has sometimes just swung aside by about 1 Å, with its bonds whole. A small v is a vacancy.", "notes_with_values_in_HSE06_unless_they_name_another_method": ["In this host HSE06 traps a hole with no defect, about 0.35 eV from its band's edge. So a defect binds one only by as much as its level is deeper than that.", "Some of these results are doubtful; see the notes after them."], "band_gap_eV": {"HSE06": 5.62, "DD-r²SCAN": 6.33, "HISS": 6.49, "r²SCAN": 4.47}, "level_above_valence_band_eV": {"HSE06": 2.07, "DD-r²SCAN": 2.17, "HISS": 2.56, "r²SCAN": 1.09}, "distance_between_the_minima_u½Å": {"HSE06": 5.61, "DD-r²SCAN": 5.55, "HISS": 5.54, "r²SCAN": 5.51}, "longest_move_of_an_atom_Å": {"HSE06": 1.08, "DD-r²SCAN": 1.06, "HISS": 1.07, "r²SCAN": 1.04}, "part_of_each_relaxation_energy_from_ions_beyond_the_cell_eV": 0.29, "states": [{"charge": -1, "net_spin_μB": 0, "structure_in_HSE06": "One F lies on a 3-fold site of O, with 2 Hf at 2.06 to 2.14 Å and 3 O at 2.61 to 2.66 Å. A 7-fold site of Zr is empty, 2.41 Å from the F. Of the host's other atoms, these have drawn together: O–O from 2.73 to 1.45 Å. Of the host's other atoms, these have drawn apart: Zr–O from 2.16 to 3.25 Å.", "relaxation_is_a_rough_one_from_an_extended_curve_in": "r²SCAN", "relaxation_energy_eV": {"HSE06": 2.92, "DD-r²SCAN": 2.97, "HISS": 3.7, "r²SCAN": 1.92}, "phonon_energy_meV": {"HSE06": 88, "DD-r²SCAN": 87, "HISS": 96, "r²SCAN": 79}, "Huang_Rhys_factor": {"HSE06": 33.0, "DD-r²SCAN": 34.0, "HISS": 39.0, "r²SCAN": 24.0}}, {"charge": -2, "net_spin_μB": 1, "structure_in_HSE06": "One F lies on a 3-fold site of O, with 2 Hf at 2.06 to 2.15 Å and 2 O at 2.62 to 2.66 Å. A 7-fold site of Zr is empty, 2.39 Å from the F.", "relaxation_is_a_rough_one_from_an_extended_curve_in": "HSE06 and r²SCAN", "relaxation_energy_eV": {"HSE06": 4.34, "DD-r²SCAN": 4.26, "HISS": 4.33, "r²SCAN": 4.04}, "phonon_energy_meV": {"HSE06": 47, "DD-r²SCAN": 48, "HISS": 49, "r²SCAN": 46}, "Huang_Rhys_factor": {"HSE06": 89.0, "DD-r²SCAN": 87.0, "HISS": 85.0, "r²SCAN": 86.0}}], "electron_capture": {"reaction": "F_O–v_Zr(-1) + e⁻ → F_O–v_Zr(-2)", "centre": "repulsive", "energy_released_eV": {"HSE06": 3.54, "DD-r²SCAN": 4.16, "HISS": 3.93, "r²SCAN": 3.38}, "barrier_rests_on_an_extended_curve_in": "HSE06, DD-r²SCAN, HISS and r²SCAN", "barrier_on_the_curves_eV": {"HSE06": 0.08, "DD-r²SCAN": 0.03, "r²SCAN": 0.06}, "Marcus's_barrier_eV": {"HSE06": 0.0, "DD-r²SCAN": 0.02, "HISS": 0.0}, "no_cross_section": "No usable electron–phonon coupling was obtained."}, "hole_capture": {"reaction": "F_O–v_Zr(-2) + h⁺ → F_O–v_Zr(-1)", "centre": "attractive", "energy_released_eV": {"HSE06": 2.07, "DD-r²SCAN": 2.17, "HISS": 2.56, "r²SCAN": 1.09}, "barrier_rests_on_an_extended_curve_in": "r²SCAN", "Marcus's_barrier_eV": {"HSE06": 0.17, "DD-r²SCAN": 0.14, "HISS": 0.13}, "no_cross_section": "No usable electron–phonon coupling was obtained."}, "agreement_between_methods": {"the_level_lies": {"in the gap's lower half": "HSE06, DD-r²SCAN, HISS and r²SCAN"}, "the_lower_barrier_on_the_curves_is": {"the electron's": "HSE06, DD-r²SCAN, HISS and r²SCAN"}, "the_electron's_capture_is": {"not inverted": "HSE06, DD-r²SCAN, HISS and r²SCAN"}, "the_hole's_capture_is": {"not inverted": "HSE06, DD-r²SCAN, HISS and r²SCAN"}, "range_of_λ_among_the_hybrids_as_percent_of_its_mean": 11}, "atoms_in_HSE06": {"orbital_that_takes_the_carrier": "By Löwdin's projections at x = 0.44 and one k-point, which can make like atoms differ, it has 50% on O1 (mostly p) and 31% on O2 (mostly p), and 3% on the half of the atoms that is furthest from the defect.", "bonds_and_near_distances_that_change_most_Å_from_-1_to_-2": ["O2–O1 1.450 → 2.814", "Zr2–O1 3.250 → 2.129", "O5–O1 3.214 → 4.170", "O1–O12 2.89 → 2.21", "O4–O1 3.850 → 4.530", "O2–Hf4 2.775 → 3.152", "Hf3–O2 2.223 → 2.005", "Zr1–O2 2.130 → 1.915", "O1–F1 3.040 → 3.225", "Zr3–O11 3.012 → 3.158"], "shortest_distances_between_a_vacancy's_neighbours_Å": ["O–O 1.45 → 2.81 (2.73 in the perfect crystal)", "O–F 2.65 → 2.66 (2.54 in the perfect crystal)", "O–O 2.75 → 2.74 (2.56 in the perfect crystal)", "O–O 2.79 → 2.77 (2.56 in the perfect crystal)", "O–O 2.79 → 2.79 (2.53 in the perfect crystal)", "O–O 2.86 → 2.87 (2.66 in the perfect crystal)"], "columns": "atom | place at x = 0, in Å from the defect's middle | move to x = 1, in Å | moments at x = 0 and 1, in μB | Bader charges likewise", "nearest_atoms": ["F1 | -0.28 -0.51 1.05 | 0.01 0.00 -0.01 | 0.00 0.00 | -0.79 -0.80", "O1 | 0.20 -0.93 -1.92 | 0.90 -0.56 0.21 | 0.00 0.77 | -0.65 -0.82", "Hf1 | 0.66 -2.27 1.54 | 0.02 0.00 -0.01 | 0.00 0.00 | 2.80 2.79", "Hf2 | -2.05 0.59 1.52 | 0.00 0.00 -0.01 | 0.00 0.00 | 2.78 2.78", "O2 | -1.23 -0.71 -1.98 | -0.33 0.10 0.06 | 0.00 0.01 | -0.80 -1.28", "O3 | 1.80 1.57 0.28 | 0.00 -0.01 0.00 | 0.00 0.00 | -1.32 -1.32", "O4 | -1.04 1.93 0.34 | 0.00 0.01 0.00 | 0.00 0.00 | -1.33 -1.33", "O5 | -0.94 2.03 -2.45 | -0.02 0.04 0.01 | 0.00 0.00 | -1.34 -1.35", "O6 | 2.01 1.69 -2.45 | -0.02 -0.03 0.01 | 0.00 0.00 | -1.32 -1.32", "O7 | -1.52 -0.47 3.35 | -0.01 0.00 0.00 | 0.00 0.00 | -1.36 -1.37", "O8 | -2.85 -1.13 0.73 | -0.02 0.00 0.03 | 0.00 0.00 | -1.39 -1.39", "O9 | 2.30 -1.19 0.76 | 0.05 -0.02 0.06 | 0.00 0.00 | -1.37 -1.37", "O10 | 1.12 -1.20 3.31 | 0.00 -0.01 0.01 | 0.00 0.00 | -1.37 -1.37", "Zr1 | -2.36 -2.25 -1.02 | 0.03 0.11 -0.04 | 0.00 0.00 | 2.73 2.70", "Hf3 | -1.96 0.60 -3.62 | -0.01 -0.07 0.10 | 0.00 0.00 | 2.78 2.78", "O11 | -0.37 -0.52 -4.50 | 0.08 0.01 0.13 | 0.00 0.00 | -1.36 -1.37", "Hf4 | 0.48 -2.14 -3.63 | 0.08 -0.04 -0.01 | 0.00 0.01 | 2.76 2.77", "Zr2 | 3.04 -2.18 -0.94 | -0.04 0.04 -0.04 | 0.00 0.00 | 2.71 2.73", "O12 | 1.87 -3.27 -2.28 | 0.01 -0.20 -0.01 | 0.00 0.16 | -1.40 -1.31", "Zr3 | -2.34 -2.14 -6.11 | -0.02 -0.01 -0.01 | 0.00 0.00 | 2.74 2.73"]}, "curves_in_HSE06": {"columns": "x | Q in u½Å | the cell's energy in eV above its own minimum, of F_O–v_Zr(-1) | of F_O–v_Zr(-2). Brackets mark a point that the curve leaves out, as one charge's electrons are changing their state there or before it, and a dash one that wasn't obtained.", "points": ["-0.25 | -1.38 | 2.659 | –", "-0.19 | -1.09 | 1.449 | –", "-0.14 | -0.78 | 0.632 | –", "-0.09 | -0.52 | 0.253 | (3.963)", "0.00 | 0.00 | 0.000 | (3.650)", "0.11 | 0.62 | 0.230 | 2.981", "0.22 | 1.25 | 0.725 | 2.112", "0.33 | 1.87 | 1.293 | 1.480", "0.44 | 2.49 | 1.825 | 1.071", "0.56 | 3.12 | 2.253 | 0.797", "0.67 | 3.74 | 2.504 | 0.564", "0.78 | 4.36 | 2.612 | 0.300", "0.89 | 4.99 | 2.632 | 0.085", "1.00 | 5.61 | 2.630 | 0.000", "1.15 | 6.43 | (2.808) | 0.205", "1.24 | 6.97 | (3.188) | 0.647", "1.34 | 7.51 | (3.927) | 1.454", "1.43 | 8.01 | – | 2.662"]}, "host_crystal": {"primitive_cell_Å": ["0.0000 5.0511 0.0000", "-0.0077 0.0000 5.0781", "5.2654 0.0000 -0.0080"], "supercell_matrix": [[-2, 1, -1], [1, -2, -1], [-1, -2, 1]], "nearest_image_Å": 12.5, "means_over_directions_in_r²SCAN": {"optical_permittivity": 4.88, "static_permittivity": 23.6, "mean_longitudinal_optical_phonon_meV": 83}, "masses_of_one_band_and_valley_in_HSE06": {"electron": {"density_of_states": 1.8, "harmonic_mean": 1.8}, "hole": {"density_of_states": 2.5, "harmonic_mean": 1.7}}}, "notes_on_the_results": {"notes_with_values_in_HSE06_unless_they_name_another_method": ["At the other charge's structure F_O–v_Zr(-1) has a lower electronic state than the one whose values are given: by 0.89 eV in HSE06 (net spin 2 μB), 1.12 eV in DD-r²SCAN (net spin 2 μB) and 1.42 eV in HISS (net spin 0 μB).", "This F_O–v_Zr(-2) lies 0.09 eV above the lowest that was found at that charge, which lies on site 1 of O's 4 kinds (1 Hf and 2 Zr at a mean 2.11 Å in the crystal). The level between the two charges' lowest states, which needs a change of site, is at 1.99 eV from the valence band's edge.", "F_O–v_Zr(-2) is never the lowest charge (a negative U), by at least 0.27 eV: -1 and -3 are equal at 1.72 eV from the valence band's edge, though their lowest states and its own aren't all on one kind of site.", "In HSE06, DD-r²SCAN, HISS and r²SCAN an atom moves by over 0.6 Å, so one straight vibration describes the change only roughly.", "In DD-r²SCAN and HISS the carrier changes its orbital on the defect between the minima. The curves keep to one orbital, so barriers beyond that change are less sure."]}, "run_times": ["HSE06 relaxation and search for lower electronic states in our DFT code, 4 runs (143 atoms): 27 to 75 s each on one H100.", "HSE06 in our DFT code: both charges' relaxations, the points of both curves, and the searches for lower electronic states (143 atoms): 490 s on one H100.", "HSE06 relaxation of the perfect supercell, and band edges in the primitive cell, in our DFT code (144 atoms): 24 s on one H200.", "HSE06 electron–phonon couplings with the band edges in our DFT code (143 atoms): 67 s on one H100.", "DD-r²SCAN in our DFT code: both charges' relaxations, the points of both curves, and the searches for lower electronic states (143 atoms): 501 s on one H100.", "DD-r²SCAN relaxation of the perfect supercell, and band edges in the primitive cell, in our DFT code (144 atoms): 31 s on one H200.", "HISS in our DFT code: both charges' relaxations, the points of both curves, and the searches for lower electronic states (143 atoms): 479 s on one H100.", "HISS relaxation of the perfect supercell, and band edges in the primitive cell, in our DFT code (144 atoms): 34 s on one H200.", "r²SCAN in our DFT code: both charges' relaxations, the points of both curves, and the searches for lower electronic states (143 atoms): 1,428 s on 32 vCPUs (Intel Xeon 6975P-C).", "r²SCAN relaxation of the perfect supercell, and band edges in the primitive cell, in our DFT code (144 atoms): 30 s on 32 vCPUs (AMD EPYC)."]}